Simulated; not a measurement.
{"formula": "C14H22CoN4O12", "space_group": "P-1", "property": "refractive index and optical absorption", "method": {"name": "r²SCAN+rVV10 by independent particles, moved to HSE06's gap, without excitons, local fields, phonons or spin–orbit coupling", "program": "dft", "known_error": "We have no test on magnets, and in our tests on 54 other crystals with direct gaps over 1.2 eV, it missed the refractive index measured below the gap by 3% on average."}, "notes": ["In a magnet one shift for all transitions is crude, and those within an ion's own shell, which colour many such crystals, are missing.", "The onsets share the error of HSE06's gap. In our tests on 44 magnetic insulators of 3d metals, HSE06 missed the measured gap, mostly an edge of absorption, by 0.7 eV on average, and was usually too wide.", "Coordinates of k are in the reciprocal axes of the conventional cell.", "The remaining notes are on the crystal's structure and ground state.", "Without a U, the gap in r²SCAN+rVV10 of a compound with moments on an open d shell can be several times too narrow.", "r²SCAN+rVV10 can choose the wrong magnetic order, or give one to a crystal that really has none."], "caution": "Some of these results are doubtful; see the notes after them.", "values": {"refractive_index_at_long_wavelengths": 1.64, "electronic_permittivity": 2.68, "refractive_index_at_589_nm": 1.66, "refractive_index_at_589_nm_by_polarisation": {"at 18° from a": 1.48, "at 53° from c": 1.7, "at 38° from b": 1.79}, "birefringence_at_long_wavelengths": 0.282, "birefringence_at_589_nm": 0.309, "abbe_number": 37, "onset_of_direct_absorption_at_1_per_μm_eV": 4.04, "onset_above_band_gap_eV": 0.09, "onset_of_direct_absorption_at_10_per_μm_eV": 4.09, "direct_absorption_at_589_nm_per_μm": 0, "efficiency_of_an_ideal_solar_cell_0.5_μm_thick_by_direct_absorption_percent": 0.0}, "structure": {"cell": {"a": 6.802, "b": 8.727, "c": 9.071, "alpha": 65.7, "beta": 87.14, "gamma": 72.75}, "sites": [["N", "2i", 0.1317, 0.8458, 0.874], ["N", "2i", 0.2734, 0.7005, 0.7276], ["H", "2i", 0.0298, 0.123, 0.5717], ["H", "2i", 0.2106, 0.0064, 0.4792], ["H", "2i", 0.2087, 0.6773, 0.3752], ["H", "2i", 0.2376, 0.3733, 0.1679], ["H", "2i", 0.3199, 0.0831, 0.079], ["H", "2i", 0.3142, 0.6761, 0.6255], ["H", "2i", 0.311, 0.1401, 0.7229], ["H", "2i", 0.3385, 0.2311, 0.5123], ["H", "2i", 0.4012, 0.8777, 0.1066], ["H", "2i", 0.4443, 0.6342, 0.3884], ["H", "2i", 0.4992, 0.017, 0.6395], ["Co", "1a", 0, 0, 0], ["C", "2i", 0.1293, 0.6156, 0.1376], ["C", "2i", 0.1765, 0.669, 0.9687], ["C", "2i", 0.1843, 0.0304, 0.5887], ["C", "2i", 0.1915, 0.8618, 0.7282], ["C", "2i", 0.2666, 0.5754, 0.8786], ["C", "2i", 0.3439, 0.1094, 0.6177], ["C", "2i", 0.3512, 0.3845, 0.924], ["O", "2i", 0.0499, 0.7326, 0.1861], ["O", "2i", 0.1716, 0.4492, 0.2333], ["O", "2i", 0.2845, 0.9877, 0.0667], ["O", "2i", 0.3285, 0.283, 0.069], ["O", "2i", 0.3239, 0.6572, 0.447], ["O", "2i", 0.4406, 0.3331, 0.8221]], "relaxed_in": "r²SCAN+rVV10", "starting_structure": "a measured one from the Crystallography Open Database"}, "ground_state": {"method": "r²SCAN+rVV10", "program": "dft", "energy_above_hull_meV_per_atom": 113, "magnetic_order": "ferromagnetic", "kind_of_order_is_decided_in_this_method": false}, "notes_on_the_results": {"notes": ["Every transition is moved up by 1.94 eV, which makes the least direct gap 3.99 eV, as in HSE06. The band gap in HSE06 is 3.95 eV, and without a phonon or the flip of a spin nothing is absorbed between the two.", "The transition across r²SCAN+rVV10's least direct gap, at the zone-boundary point k = (0, 0.5, 0), is forbidden or nearly so: its Kane energy 2|p|²/m is under 0.01 eV. The first transition at that point whose mean Kane energy is 1 eV or more lies 1.96 eV higher. But absorption is strong just above that gap, so the transition across the least direct gap doesn't describe the edge.", "Some polarisation reaches 1 per μm at 4.03 eV, but from 4.30 to 5.36 eV none does, and only at 5.58 eV do they all. The first polarisation lies at 28° from b and the last at 28° from a, 84° apart. In between, the strongest absorption falls back to 0.00 per μm, at 4.90 eV.", "Up to 11 eV, the mean ε₂, smoothed by 0.1 eV, has 5 peaks, of which the lowest in energy and the most prominent are 0.40 at 4.1 eV, 2.1 at 5.9 eV, 3.7 at 7.4 eV and 1.7 at 9.9 eV.", "A weaker band lies below the main absorption, and the onset at 1 per μm may be either's.", "The remaining notes are on the crystal's structure and ground state.", "Its volume ends 8% smaller than in the measured structure from which it began. The calculation leaves out thermal and zero-point expansion.", "The magnetic order is undecided, since the lowest states are too close to rank with confidence."]}, "run_times": {"this_property": ["HSE06 single point with band energies (53 atoms, 18 k-points, bands at 6 k-points, spin-polarised): 85 s on 16 vCPUs (Intel Xeon).", "r²SCAN+rVV10 single point with independent-particle optics (53 atoms, 96 k-points, 220 bands, k·p interpolation between the k-points, spin-polarised): 89 s on 16 vCPUs (AMD EPYC).", "r²SCAN+rVV10 single point with independent-particle optics (53 atoms, 96 k-points, 1 k-point for the optics, 72 empty bands, spin-polarised): 4.4 min on 16 vCPUs (Intel Xeon).", "Together these used 1.9 vCPU-hours."]}}